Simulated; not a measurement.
{"formula": "MgFe3Cr2V(PO4)6", "space_group": "P1", "property": "band gap", "method": {"name": "HSE06, without phonons or spin–orbit coupling", "program": "dft", "known_error": "In our tests on 44 magnetic insulators of 3d metals, HSE06 missed the measured gap, mostly an edge of absorption, by 0.7 eV on average, and was usually too wide."}, "notes": ["The least direct gap is taken within one spin.", "HSE06 can hold up moments and open a false gap in a compound that is really a metal, as many with one d electron or a mixed valence are.", "Coordinates of k are in the reciprocal axes of the conventional cell.", "The remaining notes are on the crystal's structure and ground state.", "r²SCAN+U can choose the wrong magnetic order, or give one to a crystal that really has none."], "values": {"band_gap_eV": 1.69, "gap_type": "between opposite spins", "valence_top_at": "Γ", "conduction_bottom_at": "zone-boundary point k = (0, 0.5, 0)", "least_direct_gap_eV": 1.76, "least_direct_gap_at": "Γ", "sizes_of_the_largest_moments_within_atomic_spheres_μB": {"Fe": 4.03, "Cr": 3.2, "V": 1.5, "O": 0.12}}, "structure": {"cell": {"a": 8.368, "b": 8.42, "c": 8.615, "alpha": 93.02, "beta": 117.01, "gamma": 118.31}, "sites": [["Mg", "1a", 0.0052, 0.0004, -0.001], ["Fe", "1a", 0.3951, 0.7182, 0.5109], ["Fe", "1a", 0.4324, 0.2404, 0.0301], ["Fe", "1a", 0.8099, 0.006, 0.2177], ["Cr", "1a", 0.1104, 0.371, 0.8577], ["Cr", "1a", 0.1207, 0.8726, 0.3787], ["V", "1a", 0.8189, 0.4993, 0.7119], ["P", "1a", 0.2989, 0.8212, 0.107], ["P", "1a", 0.3237, 0.3117, 0.3326], ["P", "1a", 0.5878, 0.6026, 0.8922], ["P", "1a", 0.6433, 0.1154, 0.8319], ["P", "1a", 0.885, 0.9044, 0.6036], ["P", "1a", 0.902, 0.4243, 0.3987], ["O", "1a", 0.0455, 0.0911, 0.781], ["O", "1a", 0.0848, 0.6225, 0.4256], ["O", "1a", 0.1299, 0.1033, 0.2903], ["O", "1a", 0.1349, 0.6261, 0.9469], ["O", "1a", 0.2531, 0.9719, 0.0429], ["O", "1a", 0.2721, 0.8083, 0.2724], ["O", "1a", 0.2794, 0.287, 0.1329], ["O", "1a", 0.2973, 0.4689, 0.3774], ["O", "1a", 0.4189, 0.4497, 0.9266], ["O", "1a", 0.4515, 0.9581, 0.6455], ["O", "1a", 0.4708, 0.6636, 0.7427], ["O", "1a", 0.5232, 0.88, 0.1576], ["O", "1a", 0.527, 0.3338, 0.4783], ["O", "1a", 0.5508, 0.1809, 0.9165], ["O", "1a", 0.6623, 0.8649, 0.5231], ["O", "1a", 0.6917, 0.4038, 0.2621], ["O", "1a", 0.6966, 0.524, 0.8464], ["O", "1a", 0.7801, 0.0531, 0.9694], ["O", "1a", 0.7805, 0.7782, 0.0737], ["O", "1a", 0.8064, 0.2768, 0.8007], ["O", "1a", 0.9021, 0.7474, 0.6716], ["O", "1a", 0.9096, 0.2599, 0.3298], ["O", "1a", 0.9343, 0.4281, 0.5894], ["O", "1a", 0.9448, 0.9323, 0.4561]], "relaxed_in": "r²SCAN+U (U = 2.5 eV on Fe, 1 eV on Cr and 1 eV on V)", "starting_structure": "a calculated one from the Materials Project"}, "ground_state": {"method": "r²SCAN+U", "program": "dft", "energy_above_hull_meV_per_atom": 99, "band_gap_eV": 0.43, "magnetic_order": "ferrimagnetic"}, "notes_on_the_results": {"notes": ["The valence top is in the majority spin, and the conduction bottom in the other."]}, "run_times": {"this_property": ["HSE06 single point with band energies (37 atoms, 3×3×3 k-mesh, bands at 7 k-points, spin-polarised): 4.1 min on 32 vCPUs (Intel Xeon)."]}}